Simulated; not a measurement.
{"formula": "Rb2S2", "space_group": "P-62m", "property": "point defect", "of": {"defect": "P on S's site", "site": ["S", "4h", "1/3", "2/3", 0.1786]}, "method": {"name": "DD-RSH-CAM supercell at one k-point, with the atoms held where r²SCAN+rVV10 left them after a search in PBEsol, and corrected for its size", "program": "VASP 6.6.1, with our DFT code for the band gap and the permittivities, and pydefect 0.10.1 for the correction", "known_error": "Four deep acceptors' levels were 0.4 to 1.2 eV deeper than measured."}, "notes": ["Charges from +1 to −1 were calculated, in a supercell of 48 atoms whose images lie 10.7 Å apart. There, at one mean-value k-point, away from Γ, VASP relaxed 13 defect structures with PBEsol, and then, with r²SCAN+rVV10, the best at each charge that the defect held. A relaxation stops, often at its first step in the second functional, once it is predicted to gain under 4 meV more in the first or 8 meV in the second, and that gain is counted. One that runs out of steps may have up to 50 meV left. The size correction (after Kumagai and Oba) uses a static permittivity of 4.7 to 6.4 by axis. Of two sites it is on the one that is lowest at a charge of −1, by 0.02 eV in PBEsol. Its other charges were started only there, and on another site its levels may differ.", "Each charge's spin was chosen at a k-point that splits degenerate levels, and in PBEsol unless another came close there, so a higher one may be the true one. Only the nearest neighbours are listed, so longer bonds may be left out.", "The remaining notes are on the crystal's structure and ground state.", "The gap in r²SCAN+rVV10 is typically 20 to 30% too narrow, by our tests."], "caution": "Some of these results are doubtful; see the notes after them.", "structure": {"cell": {"a": 8.855, "c": 5.981}, "sites": [["Rb", "3f", 0.3054, 0, 0], ["Rb", "3g", 0.6408, 0, 0.5], ["S", "2e", 0, 0, 0.3228], ["S", "4h", "1/3", "2/3", 0.1786]], "relaxed_in": "r²SCAN+rVV10", "starting_structure": "a calculated one from the Materials Project"}, "values": {"host_band_gap_eV": 4.3, "stable_charges": [1, 0, -1], "transition_levels": [{"charges": "+1/0", "above_valence_band_eV": 1.16, "below_conduction_band_eV": 3.14}, {"charges": "0/-1", "above_valence_band_eV": 2.88, "below_conduction_band_eV": 1.42}]}, "ground_state": {"method": "r²SCAN+rVV10", "program": "our DFT code", "energy_above_hull_meV_per_atom": 0, "magnetic_order": "none"}, "notes_on_the_results": {"notes": ["VASP then ran DD-RSH-CAM on three of the defect's structures and on the perfect cell, with the atoms held. Those are the states that were stable in r²SCAN or might become so, and the hybrid hasn't tested any other charge. The valence-band top is the perfect cell's highest level, moved by r²SCAN's step from its k-point to the true top, and the gap of 4.3 eV is DD-RSH-CAM's by our DFT code. DD-RSH-CAM's share of exact exchange falls from 100% at short range to 34% at long range, which is the inverse of the crystal's electronic permittivity, and is half way between at 0.4 Å.", "As the Fermi level rises through the gap, the defect's charge goes from +1 to 0, then −1. (+1/0) lies 1.16 eV above the valence-band top and 3.14 eV below the conduction-band bottom. (0/−1) lies 2.88 eV above the valence-band top and 1.42 eV below the conduction-band bottom.", "Counting from the valence-band top, the study from r²SCAN+rVV10's energies, in HSE06's gap of 2.7 eV, has (+1/0) at 0.10 eV; (0/−1) at 1.81 eV. That puts (+1/0) 2.57 eV and (0/−1) 0.87 eV below HSE06's conduction-band bottom.", "At a charge of −1, it has 2 S at 2.15 Å, where S had 1 S at 2.14 Å, and lies 1.1 Å off the site, and one S atom has moved 2.8 Å towards the defect's site. At a charge of 0, with one unpaired electron and 60% of the atoms' spin on one P, it has 2 S at 2.06 Å, where S had 1 S at 2.14 Å, and lies 1.0 Å off the site, and one S atom has moved 2.9 Å towards the defect's site. At a charge of +1, with two unpaired electrons and 92% of the atoms' spin on one P and one S, it has 1 S at 2.02 Å, where S had 1 S at 2.14 Å.", "At a charge of +1, DD-RSH-CAM leaves a force of 1.2 eV/Å, net of any in the perfect cell, on an atom, so that state might gain up to some tenths of an eV by relaxing.", "In r²SCAN another spin lay about as low at a charge of +1. The hybrid wasn't run with that spin, so such a charge may be more stable than it seems here.", "In the study in r²SCAN, the last hole at a charge of +1 is bound hardly more deeply, if at all, than one that traps itself in the perfect crystal, which gains 0.39 eV with its self-interaction avoided. So it may belong or pass to the host, and that charge may not be stable.", "Another form of this crystal is 1 meV per atom lower, so this one may be unstable to a distortion that this supercell can't hold."]}, "run_times": {"this_property": ["Our DFT code, r²SCAN DFPT permittivity and Born charges with their ground state (12 atoms, 45 k-points, further k-points of its own for the field's response): 17 s on 16 vCPUs (AMD EPYC).", "Our DFT code, RPA@r²SCAN dielectric matrix at one q-point with its ground state (12 atoms, 2 k-points, 1,694 empty bands, 150 eV screening cutoff): 53 s on 16 vCPUs (AMD EPYC).", "Our DFT code, DD-RSH-CAM single point (12 atoms, 36 k-points): 57 s on 16 vCPUs (AMD EPYC).", "Our DFT code, r²SCAN single point, 2 runs (12 atoms): 10 s (36 k-points) and 16 s (175 k-points) on 4 vCPUs (AMD EPYC).", "Our DFT code, r²SCAN single point with band energies (12 atoms, 36 k-points, bands at 45 k-points): 9 s on 16 vCPUs (AMD EPYC).", "Our DFT code, r²SCAN single point with band energies, 2 runs (12 atoms, 36 k-points): 13 s (bands at 13 k-points) and 15 s (bands at 11 k-points) on 4 vCPUs (AMD EPYC).", "Our DFT code, HSE06 single point (12 atoms, 36 k-points): 38 s on 16 vCPUs (AMD EPYC).", "Our DFT code, r²SCAN single point with band energies (12 atoms, 80 k-points, bands at 4 k-points): 12 s on 4 vCPUs (AMD EPYC).", "Our DFT code, r²SCAN DFPT Γ-point phonons, permittivity and Born charges with their ground state (12 atoms, 45 k-points, further k-points of its own for the field's response): 40 s on 16 vCPUs (AMD EPYC).", "pydefect, finite-size charge corrections, 15 runs: 2 to 3 s each on 4 vCPUs, summing to 39 s.", "Its runs, timed or not, include those on the perfect crystal, and the semilocal search for the defect's structures."]}}